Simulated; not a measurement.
{"formula": "LaPO4", "space_group": "P2_1/c", "property": "the elastic constants, and the bulk, shear and Young's moduli", "method": {"name": "small strains, starting from the crystal as relaxed in PBEsol", "program": "our DFT code", "run_in": "PBEsol", "as_run": ["Our DFT code strained the relaxed crystal, in PBEsol."], "in_general": "The cell is strained slightly along each independent direction, its atoms are relaxed, and the elastic constants are read from the stresses, in the ground state's own method and magnetic order. The moduli are Hill's means for a dense polycrystal at 0 K. They say how a perfect crystal gives at first, and nothing of when it yields or breaks. Our DFT code, VASP or ABINIT gives the forces and stresses, and our own scripts fit the constants to them. Outside our DFT code they also relax the atoms, and they correct VASP's stress for its cutoff."}, "notes": ["Our DFT code strained the relaxed crystal, in PBEsol."], "values": {"bulk_modulus_in_GPa": 114, "shear_modulus_in_GPa": 52, "Young's_modulus_in_GPa": 136}, "structure": {"cell": {"a": 6.466, "b": 7.065, "c": 8.243, "beta": 126.23}, "sites": [["La", "4e", 0.182, 0.1595, 0.2829], ["P", "4e", 0.3075, 0.6636, 0.1952], ["O", "4e", 0.1143, 0.6685, 0.6183], ["O", "4e", 0.1939, 0.5061, 0.251], ["O", "4e", 0.3313, 0.607, 0.0253], ["O", "4e", 0.4162, 0.2153, 0.1278]], "relaxed_in": "PBEsol", "starting_structure": "a measured one from the Crystallography Open Database"}, "notes_on_the_results": {"notes": ["Elastic constants in GPa (atoms relaxed under strains of about 1%, x along a and y in the plane of a and b): C₁₁ = 250, C₁₂ = 73.3, C₁₃ = 70.4, C₂₂ = 203, C₂₃ = 68.9, C₃₃ = 179, C₄₄ = 45.8, C₅₅ = 44.2, C₆₆ = 45.9, C₁₅ = −2.9, C₂₅ = −16.9, C₃₅ = −16.0, C₄₆ = −12.3.", "A polycrystal, by Hill's mean: bulk modulus 114 GPa, shear modulus 52.4 GPa, Young's modulus 136 GPa, Poisson's ratio 0.30."]}, "run_times": {"this_calculation": ["Our DFT code, PBEsol relaxation in a fixed cell for the elastic constants, 9 runs (24 atoms, 60 k-points): from 9 s (2 steps) to 53 s (6 steps) on 16 vCPUs, summing to 4.7 min."]}}